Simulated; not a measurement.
{"formula": "HfZrO4", "space_group": "P-4m2", "property": "point defect", "of": {"defect": "N on O's site", "site": ["O", "2g", 0, 0.5, 0.6979]}, "method": {"name": "r²SCAN supercell at one k-point, searched from several starting structures in PBEsol, relaxed in VASP, given its energies by single points in our DFT code, corrected for its size, and set against HSE06's band edges", "program": "VASP 6.6.1 for the supercells' structures, with our DFT code for their energies, our DFT code for the band edges and the permittivity, and pydefect 0.10.1 for the correction", "known_error": "Twenty-four acceptors' levels were 0.26 eV from measured ones on average, and mostly too deep; formation energies were 0.5 eV off for Schottky and Frenkel pairs, nearly all in halides, and a like calculation of neutral oxygen vacancies was 0.8 eV off. All those tests but the oxygen vacancies' had VASP's energies for the supercells, and not our DFT code's. The cells weren't relaxed again in our DFT code, which would usually change the energies only slightly."}, "notes": ["No charge more positive than +3 was calculated, though it may reach one, so a level may be missing, and the formation energy too high. Only the nearest neighbours are listed, so longer bonds may be left out. HSE06 often makes so wide a gap too narrow, by a few tenths of an eV or, in the widest, by over 2 eV, so levels may lie further from one edge or both than is given, and one just inside the true gap may be missed. The edges' error also passes into the formation energies of charged states, and of those with a shallow or localised carrier.", "The remaining notes are on the crystal's structure and ground state.", "The gap in r²SCAN is typically 20 to 30% too narrow, by our tests."], "caution": "Some of these results are doubtful; see the notes after them.", "structure": {"cell": {"a": 3.589, "c": 5.215}, "sites": [["Hf", "1a", 0, 0, 0], ["Zr", "1c", 0.5, 0.5, 0.5], ["O", "2g", 0, 0.5, 0.1951], ["O", "2g", 0, 0.5, 0.6979]], "relaxed_in": "r²SCAN", "starting_structure": "an ordered model of a disordered alloy, made by putting other elements into a structure from the Materials Project or the Crystallography Open Database and relaxing it with the learned potential PET-OMat"}, "values": {"host_band_gap_eV": 5.96, "stable_charges": [3, 1, -1], "further_charges_may_be_stable": true, "transition_levels": [{"charges": "+3/+1", "above_valence_band_eV": 1.94, "below_conduction_band_eV": 4.02}, {"charges": "+1/-1", "above_valence_band_eV": 2.28, "below_conduction_band_eV": 3.68}], "formation_energy_with_fermi_level_at_valence_band_top_eV": {"+3": null, "+2": -2.17, "+1": -0.29, "0": 2.67, "-1": 4.27}, "formation_energy_with_fermi_level_in_mid_gap_eV": 1.29, "growth_for_these_energies": {"favours_the_defect": "most", "chemical_potentials_from_elements_at_0_K_eV": {"N": -1.03, "O": -4.12}, "in_equilibrium_with": ["the phases into which the crystal would decompose, in its place", "N₂ gas at 1000 K and 1 bar", "solid ZrO₂ from the Materials Project", "solid Hf₃O₃N₂ from our own calculations"]}}, "ground_state": {"method": "r²SCAN", "program": "our DFT code", "energy_above_hull_meV_per_atom": 38, "magnetic_order": "none"}, "notes_on_the_results": {"notes": ["Charges from +3 to −1 were calculated, in a supercell of 60 atoms whose images lie 9.6 Å apart. There, at one mean-value k-point, away from Γ, VASP relaxed 16 defect structures with PBEsol, and then, with r²SCAN, the best at each charge that the defect held. A relaxation stops, often at its first step in the second functional, once it is predicted to gain under 4 meV more in the first or 8 meV in the second, and that gain is counted. One that runs out of steps may have up to 50 meV left. The size correction (after Kumagai and Oba) uses a static permittivity of 17 to 104 by axis. Of two sites it is on the one that is lowest at a charge of −1, by 0.04 eV in PBEsol. Its other charges were started only there, and on another site its levels may differ.", "Aligned by the mean electrostatic potential, HSE06's valence-band top lies 0.69 eV below r²SCAN's, and its conduction-band bottom 0.43 eV above r²SCAN's, whose gap is 4.84 eV with the supercell's settings. These values leave out spin–orbit coupling, which hardly changes the ground state's gap. Unless it is said below, a deep level stays put while those edges move, so its depth changes by that edge's shift.", "The formation energies and levels are from single points in our DFT code with r²SCAN, at the same k-point, on the structures that VASP relaxed: the perfect cell's and the defect's at charges of +3, +2, +1, 0 and −1. The elements' energies are our DFT code's too, as the chemical potentials are. The structures, the spins and the orbitals that decide which states count are VASP's. So are r²SCAN's own gap and band edges above.", "The level (+3/+1) takes more than one electron at once, but there the charge +2 lies 0.05 eV higher, so near that a negative U isn't shown. The level (+1/−1) takes more than one electron at once (negative U), and there the charge 0 lies 0.68 eV higher.", "At a charge of −1, it has 2 Zr at 2.04 Å and 2 Hf at 2.25 Å, where O had 2 Zr at 2.07 Å and 2 Hf at 2.39 Å. At a charge of +1, it has 1 O at 1.46 Å, 2 Zr at 2.10 Å and 2 Hf at 2.53 Å, where O had 2 Zr at 2.07 Å and 2 Hf at 2.39 Å, and one O atom has moved 1.1 Å towards the defect's site. At a charge of +3, it has 2 O at 1.44 Å and 2 Zr at 2.14 to 2.21 Å, where O had 2 Zr at 2.07 Å and 2 Hf at 2.39 Å (of which 2 Hf are now 3.41 to 3.91 Å away), and lies 1.6 Å off the site, and one O atom has moved 0.8 Å towards the defect's site.", "These energies put the crystal 38 meV per atom above its competing phases of other formulas, so it is taken as level with them, which narrows the chemical potentials' range or fixes them.", "N₂ and O₂ are taken as no richer than at 1000 K and 1 bar, and all else is at 0 K. With the Fermi level near enough to the valence-band top, or less than 1.69 eV below the conduction-band bottom, its energy is below zero, so it would form until it had pushed the Fermi level back.", "With two or more holes, this defect may have a lower structure than the search found, since the atoms around it can then bond or move in more ways than were tried. So the values that this is likeliest to change aren't given, and the others are for the structures that were found."]}, "run_times": {"this_property": ["Our DFT code, r²SCAN single point, 7 runs: from 4 s (6 atoms, 150 k-points) to 31 s (60 atoms, 1 k-point, spin-polarised, charged cell) on 4 vCPUs, summing to 2.2 min.", "Our DFT code, HSE06 single point with band energies (6 atoms, 72 k-points, bands at 2 k-points): 11 s on 16 vCPUs (AMD EPYC).", "Our DFT code, r²SCAN single point with band energies (6 atoms, 256 k-points, bands at 4 k-points): 5 s on 4 vCPUs (AMD EPYC).", "Our DFT code, r²SCAN DFPT Γ-point phonons, permittivity and Born charges with their ground state (6 atoms, 150 k-points, further k-points of its own for the field's response): 18 s on 4 vCPUs (AMD EPYC).", "pydefect, finite-size charge corrections, 17 runs: 2 to 3 s each on 4 vCPUs (AMD EPYC), summing to 36 s.", "Its runs, timed or not, include those on the perfect crystal, and any on an element, but not those behind its hull of competing phases."]}}